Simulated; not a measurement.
{"formula": "ScAu2Zn4", "space_group": "P4_2/mnm", "property": "Mössbauer parameters", "of": {"nucleus": "197Au"}, "method": {"name": "r²SCAN", "program": "dft", "known_error": "Those of linear gold(I) were 11 to 38% too small, and those of square-planar gold(III) up to 1.9 mm/s off, most of all where the measured one is near zero."}, "notes": ["Spin–orbit coupling is left out, which can move the gradients at and beside Au. In our tests it moved some heavy elements' by next to nothing, and Bi's in Bi₂Se₃ by over half.", "The line was fitted to shifts from −1.47 to +2.45 mm/s, so one outside that range may be further off."], "values": {"sites": {"Au": {"isomer_shift_mm_per_s": null, "quadrupole_splitting_mm_per_s": 2.65, "Vzz_1e21_V_per_m2": 23.6, "asymmetry": 0.59, "Vzz_axis": "at right angles to c"}}}, "structure": {"cell": {"a": 7.405, "c": 4.282}, "sites": [["Sc", "2a", 0, 0, 0], ["Au", "4f", 0.3066, 0.3066, 0], ["Zn", "8i", 0.1372, 0.6099, 0]], "relaxed_in": "r²SCAN", "starting_structure": "a calculated one from the Alexandria database"}, "ground_state": {"method": "r²SCAN", "program": "dft", "energy_above_hull_meV_per_atom": 45, "magnetic_order": "none"}, "notes_on_the_results": {"notes": ["The parameters are for atoms at rest. Velocities are for the γ ray of 77.3 keV. The splitting has the sign of eQVzz, for the ground level's tabulated quadrupole moment Q of +547 mb (Stone, IAEA, INDC(NDS)-0833, 2021).", "At Au the isomer shift comes out as +4.74 mm/s.", "By Löwdin's projections in the DFT code, Au's d orbitals hold 9.72 electrons, and dxy + dx²−y² − (dxz + dyz)/2 − dz² is −0.02, with z along the axis of Vzz. These counts move charge from anions to cations, so they compare only between sites with like neighbours, and to about 0.03 electron. A positive imbalance makes Vzz more positive, but uneven p orbitals, which aren't counted, often outweigh it.", "The isomer shift is against a source in Pt, from the density at the nucleus by a straight line that is fitted to the measured shifts of 12 sites. It misses those by nearly a fifth of their range, so the shift isn't given as a value."]}, "run_times": {"this_property": ["r²SCAN single point with electric field gradients (14 atoms, 784 k-points): 60 s on 4 vCPUs (Intel Xeon).", "r²SCAN single point with electric field gradients on a coarser k-mesh as a check (14 atoms, 384 k-points): 32 s on 4 vCPUs (Intel Xeon).", "r²SCAN single point (14 atoms, 384 k-points): 42 s on 4 vCPUs (AMD EPYC).", "Together these used 8.9 vCPU-minutes."]}}